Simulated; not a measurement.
{"formula": "Y6Au2Se3S", "space_group": "C2/m", "property": "electric field gradients and quadrupole couplings", "method": {"name": "r²SCAN", "program": "dft", "known_error": "These runs use's own PAW data, which differ from the ground state's."}, "notes": ["The gradients are for atoms at rest. Vzz is the tensor's principal value of largest size. A coupling is the size of eQVzz/h, for the isotope's tabulated quadrupole moment Q (Stone, IAEA, INDC(NDS)-0833, 2021). A site's number counts its element's sites in the structure's order.", "Spin–orbit coupling is left out, which can move the gradients at and beside Au. In our tests it moved some heavy elements' by next to nothing, and Bi's in Bi₂Se₃ by over half."], "caution": "Some of these results are doubtful; see the notes after them.", "values": {"sites": {"Y1": {"Vzz_1e21_V_per_m2": -2.91, "asymmetry": 0.06}, "Y2": {"Vzz_1e21_V_per_m2": 7.15, "asymmetry": 0.12}, "Y3": {"Vzz_1e21_V_per_m2": -4.59, "asymmetry": 0.29}, "Au": {"Vzz_1e21_V_per_m2": -25.8, "asymmetry": 0.66, "Vzz_axis": "at 45° to its shortest bond (to Y)", "isotope": "197Au", "quadrupole_coupling_size_MHz": 342, "highest_NQR_line_MHz": 183}, "Se1": {"Vzz_1e21_V_per_m2": -5.89, "asymmetry": 0.86}, "Se2": {"Vzz_1e21_V_per_m2": 3.36, "asymmetry": 0.86}, "S": {"Vzz_1e21_V_per_m2": 0.5, "asymmetry": 0.07, "isotope": "33S", "quadrupole_coupling_size_MHz": 0.833, "highest_NQR_line_MHz": 0.417}}}, "structure": {"cell": {"a": 18.295, "b": 3.986, "c": 8.389, "beta": 107.81}, "sites": [["Y", "4i", 0.1606, 0, 0.1014], ["Y", "4i", 0.1671, 0, 0.6079], ["Y", "4i", 0.4921, 0, 0.2556], ["Au", "4i", 0.3229, 0, 0.1365], ["Se", "2a", 0, 0, 0], ["Se", "4i", 0.3402, 0, 0.6472], ["S", "2c", 0, 0, 0.5]], "relaxed_in": "r²SCAN", "starting_structure": "a calculated one from the Alexandria database"}, "ground_state": {"method": "r²SCAN", "program": "dft", "energy_above_hull_meV_per_atom": 32, "magnetic_order": "none"}, "notes_on_the_results": {"notes": ["By Löwdin's projections in the DFT code, Au's d orbitals hold 9.54 electrons, and dxy + dx²−y² − (dxz + dyz)/2 − dz² is +0.03, with z along the axis of Vzz. These counts move charge from anions to cations, so they compare only between sites with like neighbours, and to about 0.03 electron. A positive imbalance makes Vzz more positive, but uneven p orbitals, which aren't counted, often outweigh it.", "The gradient at Au is less sure than the known error says. Those of linear gold(I) were 11 to 38% too small, and those of square-planar gold(III) up to 1.9 mm/s off, most of all where the measured one is near zero.", "At Y1, Y2, Y3, Se1, Se2 and S, a coarser mesh of k-points may change the gradient by up to a quarter, or by 0.04 × 10²¹ V/m² where it is small.", "Where the asymmetry is near 1, Vzz's sign and axis say little."]}, "run_times": {"this_property": ["r²SCAN single point with electric field gradients (12 atoms, 756 k-points): 53 s on 16 vCPUs (Intel Xeon).", "r²SCAN single point with electric field gradients on a coarser k-mesh as a check (12 atoms, 405 k-points): 1.7 min on 4 vCPUs (Intel Xeon).", "r²SCAN single point (12 atoms, 405 k-points): 22 s on 16 vCPUs (AMD EPYC).", "Together these used 27 vCPU-minutes."]}}